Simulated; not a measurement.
{"fragment": "N2O", "formula": "N2O", "covered_by": "Me-amd*, 4 in the cell, or 2.5 a nm²", "abbreviations": {"Me-amd": "N,N'-dimethylacetamidinate, C4H9N2"}, "face": "Rh(111)", "about": "Part of a network of reactions for the thermal atomic layer deposition of Rh on itself. The slab was cut from the crystal at rev-vdW-DF2's lattice (a = 3.811 Å), and is 6.6 Å thick, with its lowest 50% of atoms held. In rev-vdW-DF2's tests of this slab with Cl, CO and an adatom, a finer k-mesh than the energies' moved an energy of adsorption by up to 0.01 eV (0.6%), a wider cell (where the site was the same) by 0.04 eV (2.1%), and more held layers by 0.06 eV (3.0%), where the percentages are of those energies' mean size. The clean slab has no moment in rev-vdW-DF2, but r²SCAN+rVV10 has a magnetic state that is 3 meV an atom lower, which isn't used.", "method": "Plane-wave PAW DFT in our DFT code. rev-vdW-DF2 made the structures and vibrations, from starts that learned potentials proposed, and r²SCAN+rVV10, optB88-vdW and RPBE are single points on those structures. optB88-vdW is close kin to rev-vdW-DF2, so their agreement shows little. RPBE has no dispersion, so it binds large fragments too weakly, to the slab and to each other. A star marks what is adsorbed. Energies are electronic, with no zero-point energy unless they say so. PET-MAD ran with D3 dispersion. The slab is Rh100, with its lowest 50 atoms held, in a cell of 1.57 nm² by 25 Å, with a dipole correction. Its k-mesh is 2×2 shifted for structures and 3×3 for energies, which are extrapolated from a Gaussian smearing of 0.2 eV. Each energy had a search for lower electronic states. rev-vdW-DF2's also tested for a magnet, and the other methods have spin only where it found one. In a bond or a structure the slab's atoms are marked (s) and the layer's (l), and z is from the slab's highest atom under the layer alone. Atoms count as bonded within 1.22 times the sum of their covalent radii plus 0.1 Å, and hollows of different stacking aren't told apart. Wavenumbers are with the slab held still, so by the reduced mass the stretch of a bond to one of its atoms is too low, by up to about half where that atom is much the lighter. The layer is held still too, so the stretch of a heavy atom's bond to one of its light atoms can be several times too low. The layer's copies are spectators, and whatever the equation names is added to them. Every structure has that same count, which stay whole on the slab but are arranged anew, and its energy is taken against the layer alone, as its own search arranged it, which needn't be the lowest way. What is added can squeeze the spectators into the rest of a small cell, which can cost more than on a wide face at this coverage. Only a metal atom that is added, bare or in a complex, may bond to spectators, and not if one of its ligands is their like. Any other bond to one counts as another species, and so as another step. Whether such a layer would form, or last at a process's temperature, isn't tested here.", "the_layer_alone_in_rev-vdW-DF2": {"copies_by_their_bonds": {"N to 1 Rh (×2)": 4}}, "known_errors": ["Against 9 binding energies of H, O and small molecules on Ru, Rh and Ir, derived from measurements, the mean absolute error was 0.33 eV (29% of the mean size) in rev-vdW-DF2, 0.49 (43%) in r²SCAN+rVV10, 0.33 (29%) in optB88-vdW and 0.29 (25%) in RPBE. In rev-vdW-DF2, all of them were too strong. RPBE's error is mostly that of NH₃ and two alkanes, which it binds too weakly or not at all. In rev-vdW-DF2, 7 differences between them of over 0.2 eV (0.61 on average) were 25% off, and 100% had the right sign. So rev-vdW-DF2 missed our pass mark (0.2 eV and 25%, with differences under 50% off and 85% right in sign). Trends between faces are barely tested. No measured case had a halogen, a precursor or a large ligand, or was on Mo or a compound.", "That check is of clean faces. Among spectators only two values were checked, water's binding among O on Ru and CO's barrier to burning among O on Rh (with 0.44 of a layer, against the measured 0.5), and the mean absolute error was 0.18 eV (20% of the mean size) in rev-vdW-DF2, 0.33 (37%) in r²SCAN+rVV10, 0.18 (21%) in optB88-vdW and 0.27 (30%) in RPBE. These are too few for a pass.", "A lower arrangement may exist. A fragment that is no step's reactant has seldom had such a start.", "Of 161 random states and tops on covered faces, a search twice as long from another seed found one lower by over 0.1 eV for 29 (18%), by 1.12 eV at most, and only a higher one for 25. It found one for 1 of the 2 that had none.", "In 14 random cases with no spin in the narrower cells, VASP's r²SCAN+rVV10 gave the saddles' heights over their two ends within 0.008 eV of this program's on average (1.0% of their mean size), and 0.04 eV at worst."], "search": "The learned potential PET-MAD relaxed 56 starts, and then 32 changes to the lowest. The starts brought the free molecule down onto the layer or into a hole in it, or took its poses from the clean face, so a lower form may lie behind a barrier. Another learned potential relaxed the lowest again. DFT relaxed 5 of the proposed structures.", "reaction": "N2O(g) → N2O*", "its_energy_eV": {"covered": {"rev-vdW-DF2": -0.89, "r²SCAN+rVV10": -1.09, "optB88-vdW": -0.99, "RPBE": 0.22, "range": "1.31 eV, 164% of their mean size (0.20 eV without RPBE)", "signs": "differ, but only by RPBE's"}, "clean": {"rev-vdW-DF2": -0.6, "r²SCAN+rVV10": -0.79, "optB88-vdW": -0.57, "RPBE": 0.22}}, "rise_from_the_clean_face_eV": {"rev-vdW-DF2": -0.29, "r²SCAN+rVV10": -0.3, "optB88-vdW": -0.42, "RPBE": -0.01, "range": "0.41 eV, 161% of their mean size (0.13 eV without RPBE)", "signs": "too near zero to tell"}, "entrance": "PET-MAD pressed the molecule through the layer onto the slab and lifted it off in several ways, and DFT relaxed only the highest point of the lowest one or two, with the height of its centre held and springs that keep its bonds from stretching far, which can raise it. A point whose layer then moved by over 0.8 Å is passed over, so the easiest way in may be lower. It lay 6.2 Å from the slab, and at -0.12 eV against the free molecule in rev-vdW-DF2. So no clear barrier over the gas was seen, but the potential may hide one further in. The layer moved by up to 0.3 Å in that relaxation, so a point further in may lie higher.", "in_rev-vdW-DF2": {"bonded": "N to 1 Rh; O to 1 Rh", "bonded_on_the_clean_face": "N to 2 Rh; N to 1 Rh", "bonds_to_the_slab_Å": {"N1–Rh(s)": [2.0], "O3–Rh(s)": [2.06]}, "own_bonds_Å": {"N1–N2": 1.21, "N2–O3": 1.36}, "bader_charge_e": -0.81, "bader_charges_e": {"N1": -0.31, "N2": 0.08, "O3": -0.58}, "work_function_eV": {"the_layer_alone": 3.09, "with_it": 3.33}, "wavenumbers_cm-1": "87 126 170 318 373 394 642 736 1501", "to_the_nearest_spectators_Å": ["O3–H(l) 2.34", "O3–H(l) 2.91", "N1–C(l) 2.94"], "structure_Å": "N1 0.00 0.00 1.96; N2 -1.03 -0.16 2.58; O3 -2.23 -0.41 1.99; Rh(s) 0.30 -0.15 -0.01; Rh(s) -2.38 -0.19 -0.06; H(l) -3.87 0.68 3.25; H(l) -2.11 -3.10 3.09; C(l) 2.49 -1.42 2.66"}, "notes": ["Some of the clean face's values are from a cell of another width."], "run_times": ["a search for a fragment's layers with the learned potential PET-MAD (220 atoms): 6,507 s on 16 vCPUs (AMD EPYC).", "anneals by molecular dynamics, and relaxations with a learned potential, and not DFT (160 atoms): 91 s on one shared H100.", "relaxations with a learned potential, and not DFT, 2 runs (160 to 163 atoms): 2 s each on one shared H100.", "rev-vdW-DF2 relaxation of a slab in our DFT code, 9 runs (160 to 163 atoms): 304 to 1,834 s each on 16 vCPUs (AMD EPYC, Intel Xeon).", "rev-vdW-DF2 single point on a slab in our DFT code, with a search for lower electronic states, 6 runs (160 to 163 atoms): 78 to 1,605 s each on 16 vCPUs (AMD EPYC, Intel Xeon).", "a search for a fragment's poses with the learned potential PET-MAD (103 atoms): 685 s on 16 vCPUs (AMD EPYC).", "a search for a fragment's poses among spectators with the learned potential PET-MAD (163 atoms): 1,975 s on 16 vCPUs (Intel Xeon).", "r²SCAN+rVV10 single point on a slab in our DFT code, with a search for lower electronic states, 4 runs (160 to 163 atoms): 426 to 985 s each on 16 vCPUs (AMD EPYC, Intel Xeon).", "optB88-vdW single point on a slab in our DFT code, with a search for lower electronic states, 4 runs (160 to 163 atoms): 123 to 144 s each on 16 vCPUs (AMD EPYC).", "RPBE single point on a slab in our DFT code, with a search for lower electronic states, 4 runs (160 to 163 atoms): 109 to 175 s each on 16 vCPUs (AMD EPYC).", "rev-vdW-DF2 force constants of an adsorbate by finite differences in our DFT code (163 atoms): 611 s on 16 vCPUs (AMD EPYC).", "rev-vdW-DF2 relaxation with a molecule's height held in our DFT code, with the learned potential PET-MAD choosing the steps, 2 runs (163 atoms): 345 to 673 s each on 16 vCPUs (AMD EPYC, Intel Xeon).", "a run of our DFT code that needed more memory (163 atoms): 495 s on 16 vCPUs (Intel Xeon).", "rev-vdW-DF2 single point on a slab in our DFT code, with a search for lower electronic states (163 atoms): 549 s on 32 vCPUs (AMD EPYC)."]}